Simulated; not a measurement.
{"formula": "LiSeF5", "space_group": "Cc", "property": "point defect", "of": {"defect": "O on F's site", "site": ["F", "4a", 0.3274, 0.4807, 0.3039]}, "method": {"name": "DD-RSH-CAM supercell at one k-point, with the atoms held where r²SCAN left them after a search in PBEsol, and corrected for its size", "program": "VASP 6.6.1, with our DFT code for the band gap and the permittivities, and pydefect 0.10.1 for the correction", "known_error": "Four deep acceptors' levels were 0.4 to 1.2 eV deeper than measured."}, "notes": ["Charges from +1 to −1 were calculated, in a supercell of 70 atoms whose images lie 9.8 Å apart. There, at one mean-value k-point, away from Γ, VASP relaxed eleven defect structures with PBEsol, and then, with r²SCAN, the best at each charge that the defect held. A relaxation stops, often at its first step in the second functional, once it is predicted to gain under 4 meV more in the first or 8 meV in the second, and that gain is counted. One that runs out of steps may have up to 50 meV left. The size correction (after Kumagai and Oba) uses a static permittivity of 3.4 to 6.6 by axis. Of three sites it is on the one that is lowest at a charge of −1, by 0.07 and 0.25 eV in PBEsol. Its other charges were started only there, and on another site its levels may differ. Of the five sites that F has, only three were calculated.", "VASP then ran DD-RSH-CAM on four of the defect's structures and on the perfect cell, with the atoms held. Those are the states that were stable in r²SCAN or might become so, and the hybrid hasn't tested any other charge. The valence-band top is the perfect cell's highest level, moved by r²SCAN's step from its k-point to the true top, and the gap of 10.7 eV is DD-RSH-CAM's by our DFT code. DD-RSH-CAM's share of exact exchange falls from 100% at short range to 48% at long range, which is the inverse of the crystal's electronic permittivity, and is half way between at 0.4 Å.", "Only the nearest neighbours are listed, so longer bonds may be left out.", "In our tests on seven alkali halides, DD-RSH-CAM's gap was within 0.45 eV of the measured one in five, and 0.8 and 1.3 eV too wide in the two fluorides. So this gap may be too wide, and levels may lie nearer one edge or both than is given.", "The remaining notes are on the crystal's structure and ground state.", "The gap of a halide in r²SCAN is typically 25 to 35% too narrow, by our tests."], "caution": "Some of these results are doubtful; see the notes after them.", "values": {"host_band_gap_eV": 10.74, "stable_charges": [1, -1], "further_charges_may_be_stable": true, "transition_levels": [{"charges": "+1/-1", "above_valence_band_eV": 4.35, "below_conduction_band_eV": 6.39}]}, "structure": {"cell": {"a": 8.837, "b": 6.774, "c": 7.077, "beta": 112.14}, "sites": [["Li", "4a", 0, 0.156, 0], ["Se", "4a", 0.224, 0.2759, 0.724], ["F", "4a", 0.0928, 0.3332, 0.8723], ["F", "4a", 0.1459, 0.0149, 0.6926], ["F", "4a", 0.3274, 0.4807, 0.3039], ["F", "4a", 0.3883, 0.2027, 0.6329], ["F", "4a", 0.3586, 0.1935, 0.9544]], "relaxed_in": "r²SCAN", "starting_structure": "a calculated one from the Alexandria database"}, "ground_state": {"method": "r²SCAN", "program": "our DFT code", "energy_above_hull_meV_per_atom": 14, "magnetic_order": "none"}, "notes_on_the_results": {"notes": ["As the Fermi level rises through the gap, the defect's charge goes from +1 to −1. (+1/−1) lies 4.35 eV above the valence-band top and 6.39 eV below the conduction-band bottom. It takes more than one electron at once, but there the charge 0 lies 0.04 eV higher, so near that a negative U isn't shown.", "Counting from the valence-band top, the study from r²SCAN's energies, in HSE06's gap of 7.2 eV, has (+1/0) unsettled at 0.56 eV; (0/−1) at 3.42 eV. That puts (0/−1) 3.74 eV below HSE06's conduction-band bottom. That study's energy at a charge of 0 isn't plain r²SCAN's, whose self-interaction tends to spread a carrier. The trapped hole's energy is taken from its orbital, as calculated in the same structure without that carrier.", "At a charge of −1, it has 1 Se at 1.63 Å and 1 Li at 1.86 Å, where F had 1 Li at 1.87 Å and 1 Se at 1.87 Å, and one F atom has moved 0.9 Å off its site. At a charge of +1, it has 1 Se at 1.58 Å, where F had 1 Li at 1.87 Å and 1 Se at 1.87 Å (of which 1 Li is now 2.27 Å away), and lies 0.3 Å off the site, and one F atom has moved 1.2 Å off its site.", "At a charge of −1, DD-RSH-CAM leaves a force of 2.8 eV/Å, net of any in the perfect cell, on an atom, so that state might gain up to some tenths of an eV by relaxing. With self-interaction taken out, the study in r²SCAN traps a hole 3.42 eV from the valence-band top, at a charge of 0. Methods can differ by half an eV or more on such a carrier, even on one structure.", "At a charge of +1 at least one starting structure didn't settle, or rearranged the whole cell, and is left out.", "The remaining notes are on the crystal's structure and ground state.", "The crystal's relaxation moved far from the starting structure."]}, "run_times": {"this_property": ["Our DFT code, r²SCAN DFPT permittivity and Born charges with their ground state (14 atoms, 48 k-points, further k-points of its own for the field's response): 8 s on 16 vCPUs (Intel Xeon).", "Our DFT code, RPA@r²SCAN dielectric matrix at one q-point with its ground state (14 atoms, 4 k-points, 818 empty bands, 150 eV screening cutoff): 17 s on 16 vCPUs (Intel Xeon).", "Our DFT code, DD-RSH-CAM single point (14 atoms, 30 k-points): 48 s on 16 vCPUs (Intel Xeon).", "Our DFT code, DD-RSH-CAM's screened stand-in single point with band energies (14 atoms, 30 k-points, bands at 4 k-points): 50 s on 16 vCPUs (Intel Xeon).", "Our DFT code, r²SCAN single point (14 atoms, 48 k-points): 17 s on 4 vCPUs (Intel Xeon).", "Our DFT code, HSE06 single point with band energies (14 atoms, 30 k-points, bands at 4 k-points): 98 s on 16 vCPUs (Intel Xeon).", "Our DFT code, r²SCAN single point with band energies (14 atoms, 128 k-points, bands at 4 k-points): 28 s on 4 vCPUs (Intel Xeon).", "Our DFT code, r²SCAN DFPT Γ-point phonons, permittivity and Born charges with their ground state (14 atoms, 48 k-points, further k-points of its own for the field's response): 36 s on 16 vCPUs (Intel Xeon).", "pydefect, finite-size charge corrections, 19 runs: 2 to 4 s each on 4 vCPUs, summing to 46 s.", "Its runs, timed or not, include those on the perfect crystal, and the semilocal search for the defect's structures."]}}